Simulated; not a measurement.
{"molecule": "Ni(CO)2(PF3)", "what": "The cross section and rate for the ionisation of dicarbonyl(trifluorophosphine)nickel by electrons, with its polarisability, in the gas", "formula": "C2F3NiO2P", "ligands": {"CO": "carbonyl", "PF3": "trifluorophosphine"}, "about": "Each species is calculated as one molecule in vacuum, in its lowest form found. Molecules are chosen to fill series, and some have never been made.", "series": ["The ions of M(CO)2(PF3), in the gas", "The ions of Ni(CO)2L (L neutral), in the gas", "The ions of Ni(CO)ₙ(PF3), in the gas", "The ions of Ni(CO)₃₋ₙ(PF3)ₙ, in the gas"], "method": {"structure": "The lowest form found of the neutral, a singlet, from starts that the learned potential OrbMol-v2 proposed. It was relaxed in ωB97X-D3(BJ), in PySCF.", "cross_section": "The binary-encounter-Bethe (BEB) model of Kim and Rudd (Phys. Rev. A 50, 3954), a formula with no fitted constant, on the binding and kinetic energies of Hartree–Fock orbitals from PySCF 2.15.1. Those are in def2-TZVP. The level with the largest share (66%) of the orbital that ωB97X-D3(BJ)'s ion lacks is moved to ωB97M-V's vertical ionisation energy, as is any that lies above that, and the others keep Hartree–Fock's energies, which are often too deep. The rates depend strongly on those levels, so they're rougher than the peak. It's the total over all the ions that a collision gives, but leaves out excitation followed by autoionisation. Orbitals of like energies are listed together. Atoms beyond Ne have that basis uncontracted, and SBKJC core potentials, after Huo and Kim (Chem. Phys. Lett. 319, 576). Ionisation from those cores is left out.", "on_G₀W₀'s_levels": "The same sum, on ωB97X-D3(BJ)'s orbitals in that basis, with their binding energies from PySCF's G₀W₀ (density-fitted, by analytic continuation), and with no level moved. Each estimates a band of the photoelectron spectrum, without spin–orbit coupling, though beyond about 20 eV a real band often breaks up into satellites. Levels that DFT puts deeper than 40 eV only keep DFT's energies, and are marked so. A level's make-up is Löwdin's, in the free atoms' orbitals.", "dipole_and_polarisability": "ωB97M-V without its VV10 term, in PySCF, with all electrons in x2c-TZVPPall and diffuse functions. The polarisability is the electronic part alone, from the dipole in small static fields."}, "checks_against_measurements": ["On 1 measured peak cross section of a transition metal's compound, BEB on Hartree–Fock's levels is off by 0.30 Å² (2.0%), but that is too few to judge. BEB on G₀W₀'s levels is off by 9.7%.", "The rates, and the cross sections away from the peak, aren't checked.", "On 23 measured first photoelectron bands of transition metals' compounds (mostly closed shells), G₀W₀ is off by a mean of 0.25 eV (2.6%) and at most 0.7 eV, which passes the limit of 5% that was set beforehand. Their deeper levels aren't checked.", "On 16 measured polarisabilities (of hydrides, halides, three metallocenes and OsO4), ωB97M-V is off by a mean of 0.31 Å³ (3.6%), which passes the limit of 6% that was set beforehand, as do its trends. It had no case like this one, so this counts as unchecked."], "doubts": ["Some of these results are doubtful; see the notes after them."], "vertical_ionisation_energy_eV": {"ωB97M-V": 8.36, "PBE0-D3(BJ)": 8.47, "r²SCAN-D4": 8.98, "B2GP-PLYP-D3(BJ)": 10.05}, "Hartree–Fock_orbitals_[binding_eV,kinetic_eV,electrons]": [[10.0, 149.7, 4], [11.7, 200.4, 2, "moved to the ionisation energy"], [12.3, 212.2, 4], [14.8, 85.5, 2], [17.2, 64.9, 2], [17.7, 54.9, 8], [18.4, 59.8, 2], [18.5, 89.7, 4], [18.7, 88.4, 2], [19.9, 81.8, 4], [21.2, 68.5, 2], [21.9, 74.0, 6], [22.3, 68.5, 2], [25.3, 63.1, 2], [41.4, 78.0, 4], [44.7, 104.7, 4], [46.2, 92.7, 2], [85.3, 125.5, 6], [131.1, 66.2, 2], [309.8, 436.2, 4], [562.4, 794.4, 4], [716.9, 1013.4, 6]], "BEB_cross_section_Å²": {"10 eV": 0.0783, "12 eV": 0.339, "15 eV": 0.834, "20 eV": 2.08, "30 eV": 5.82, "50 eV": 10.1, "70 eV": 12.0, "100 eV": 13.0, "200 eV": 12.2, "500 eV": 8.26, "1000 eV": 5.34}, "its_peak": {"eV": 116, "Å²": 13.1}, "BEB_rate_coefficient_for_Maxwellian_electrons_m³_per_s": {"kT = 2 eV": {"value": 1.8e-16, "with_the_methods'_highest_and_lowest_ionisation_energies": [1.2e-16, 1.8e-16]}, "kT = 3 eV": {"value": 1.3e-15, "with_the_methods'_highest_and_lowest_ionisation_energies": [1.1e-15, 1.3e-15]}, "kT = 5 eV": {"value": 9.1e-15, "with_the_methods'_highest_and_lowest_ionisation_energies": [8.2e-15, 9.1e-15]}, "kT = 10 eV": {"value": 5.8e-14, "with_the_methods'_highest_and_lowest_ionisation_energies": [5.6e-14, 5.8e-14]}}, "on_G₀W₀'s_levels": {"G₀W₀_levels_[binding_eV,kinetic_eV,electrons,make-up]": [[8.5, 209.5, 2, "88% Ni 3d"], [8.6, 157.1, 4, "60% Ni 3d"], [8.9, 209.7, 4, "91% Ni 3d"], [13.1, 86.6, 2, "33% F 2p, 23% Ni 3d"], [15.1, 72.2, 2, "33% C 2s, 26% C 2p"], [15.9, 92.9, 2, "100% F 2p"], [16.3, 54.6, 4, "66% O 2p, 30% C 2p"], [16.3, 58.3, 6, "54% O 2p, 27% C 2p"], [16.3, 88.6, 4, "96% F 2p"], [17.5, 81.8, 4, "98% F 2p"], [18.7, 63.5, 2, "68% F 2p"], [19.3, 69.0, 4, "48% O 2p, 22% C 2s"], [19.5, 76.1, 4, "83% F 2p"], [22.6, 62.8, 2, "57% F 2p, 25% P 3s"], [35.2, 79.2, 4, "57% O 2s"], [38.3, 105.4, 4, "88% F 2s"], [39.8, 90.2, 2, "75% F 2s"], [73.5, 125.4, 6, "99% Ni 3p", "DFT's"], [114.4, 66.0, 2, "97% Ni 3s", "DFT's"], [283.2, 435.4, 4, "99% C 1s", "DFT's"], [525.6, 793.7, 4, "100% O 1s", "DFT's"], [675.1, 1012.8, 6, "100% F 1s", "DFT's"]], "BEB_cross_section_Å²": {"10 eV": 0.311, "12 eV": 0.797, "15 eV": 1.52, "20 eV": 3.65, "30 eV": 8.28, "50 eV": 13.1, "70 eV": 15.1, "100 eV": 16.0, "200 eV": 14.6, "500 eV": 9.8, "1000 eV": 6.3}, "its_peak": {"eV": 108, "Å²": 16.0}, "BEB_rate_coefficient_for_Maxwellian_electrons_m³_per_s": {"kT = 2 eV": 3.9e-16, "kT = 3 eV": 2.5e-15, "kT = 5 eV": 1.5e-14, "kT = 10 eV": 8.4e-14}, "agreement": "Its first level, at 8.47 eV, is 1% above ωB97M-V's vertical ionisation energy without its spin–orbit shift. Its peak is 22% above that on Hartree–Fock's levels, and its rate at kT = 3 eV is 93% above theirs."}, "in_ωB97M-V": {"dipole_moment_D": 0.65, "mean_polarisability_Å³": 12.3}, "atoms_in_ωB97X-D3(BJ)_Å": "Ni 0.000 0.000 0.000; C -1.673 0.362 -0.578; O -2.720 0.580 -0.956; C 0.574 0.370 1.671; O 0.949 0.594 2.719; F 1.018 -1.247 -2.787; P 1.369 -0.909 -1.296; F 2.727 -0.181 -1.574; F 1.925 -2.318 -0.896", "notes_on_the_results": {"doubts": ["The double hybrid lies 1.07 eV outside the other functionals' range for the vertical ionisation energy. Either side may be wrong, as where one determinant describes a species badly."]}, "run_times": ["ωB97X-D3(BJ) relaxations of a neutral species, with its vibrations, and its single points in four functionals and with spin–orbit coupling, and its ions at that structure, its Hartree–Fock orbitals and its dipole in small fields, in PySCF (9 atoms): 1,358 s on 8 vCPUs (AMD EPYC).", "ωB97X-D3(BJ) single points of a neutral and its cation, with the neutral's Hartree–Fock orbitals and G0W0 levels, in PySCF (9 atoms): 159 s on 8 vCPUs (Intel Xeon)."]}